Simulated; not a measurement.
{"film": "amorphous In–Ga–Zn oxide (In:Ga:Zn = 1:2:1)", "defect": "one added H", "method": "Plane-wave PAW DFT in VASP 6.6.1, with the potentials In_d, Ga_d_GW, Zn, O and H, at 450 eV, in a periodic amorphous cell of about 72 metal atoms, made self-consistent at the one k-point (¼, ¼, ¼). Each run begins with a rough one in PBEsol, which in a charged cell gives a BRMIX warning, as it starts from neutral atoms. Every run is a single point at a structure that r²SCAN relaxed in our DFT code, in a cell that a learned potential had quenched. A defect's structure is a minimum from a search about one site. It needn't be the lowest there, nor its charge the stable one. The cell has one defect for about 100 O, and a uniform background cancels any charge. Its O are matched to the perfect film's by the least movement, which also names any vacant site, and a distance from the defect is from the nearest of that site and its H. r²SCAN and LAK are meta-GGAs, and HSE06 is a screened hybrid. A shift is a core electron's binding energy, as XPS sees it, less its element's mean in the perfect cell. An initial-state shift has no hole, and is that of the depth of r²SCAN's 1s level, for the metals too. A shift with the hole comes from the cost in total energy of taking an electron from one atom's O 1s, In 3d, Ga 2p or Zn 2p shell and out of the cell, while the valence electrons relax, without spin, and the atoms and the other core electrons are held. That cost less the 1s level's depth is set against its mean over eight O, or two atoms of that metal, drawn at random from the perfect cell, and the difference is added to the initial-state shift. A defect's cell is aligned with the perfect one on the levels of the half of the atoms that lie furthest from the defect. The atoms described are any hydroxyl's O, the nearest metal to any H on metal and, where electrons are trapped, the nearby metal or pair of metals whose spheres gain most s electrons in r²SCAN. Beside an H, those must also match the metals that hold the electrons in our DFT code. If that leaves no O or no metal, the most changed one is added, which is that within 4 Å whose 1s level the defect moves most, up or down. In, Ga and Zn count as bonded to O within 2.65, 2.35 and 2.5 Å, and to H within 2.45, 2.2 and 2.25, and H to O within 1.3.", "film's_making": "The film is modelled by 8 cubic, periodic and stoichiometric cells of 171 atoms, with no surface and no hydrogen of their own. A learned potential cooled each from a melt, at 10 K/ps from 1,900 to 700 K, at no pressure. r²SCAN relaxed the cells to zero pressure, though a cube keeps a shear stress of about 1 GPa, and aged them: it put a vacancy (neutral, and +2) or a proton at each O, or a hydride beside each metal atom, relaxed, undid that and relaxed again, and kept any form that was over 0.04 eV lower with no O–O or metal–metal bond. A wider search can still find lower ones. A sputtered or ALD film isn't made so, and its structure may differ.", "known_errors": "An initial-state shift can have the wrong sign beside a defect: in our first 450 or so defects, r²SCAN's hole added 0.4 to 1.0 eV at a hydroxyl, and took 0.3 to 1.0 eV from a metal with trapped electrons, 0.2 ± 0.1 from a hydride's metal and 0.1 ± 0.2 from an O beside a vacancy. Beside a charged defect that was alone, with no free carriers, the shifts would be roughly 0.2 eV higher for each positive charge and lower for each negative one, which can be 100% of them, and that isn't added. The few drawn atoms leave the zero of the shifts with a hole unsure by about 0.04 eV, or 8% of a shift of 0.5 eV. In five defects' cells, a cutoff of 600 eV or four k-points moved r²SCAN's shifts by at most 0.01 eV, or 2% of their mean size. Between gases, such shifts were within about 5% of those of PySCF with all electrons, though each metal had only two or three gases. No larger cell was tried, and no second code has repeated a film.", "lab_check": "Against hydroxyls' measured O 1s shifts in eight crystalline hydroxides and oxyhydroxides, r²SCAN's were 14% (0.16 eV) off on average, mostly too small, which passes our bar of 25%. LAK's and HSE06's were 12% off. In amorphous InGaZnO₄, ZnGa₂O₄ and ZnAl₂O₄, seven separations of O 1s from a metal's line, less the same in that metal's own oxide, were 92% (0.23 eV) off in r²SCAN, which misses that bar, though the sources themselves scatter by 0.1 to 0.3 eV. The shifts of metal–metal bonds in GaSe and InSe had the right sign and were 33% too small, but are too few for a test. No shift at a vacancy or a hydride was checked.", "series": "XPS shifts: added H atoms in amorphous In–Ga–Zn oxide (In:Ga:Zn = 1:2:1)", "cell": {"name": "cell 6, site 110", "atoms_with_no_defect": "In18 Ga36 Zn18 O99", "side_Å": 13.02, "film's_density_g/cm³": 5.66}, "charge": "−1", "hydrogen_is": "a hydroxyl", "atoms_within_4_Å_of_the_defect_or_described_below,_by_their_numbers_in_this_cell,_xyz_in_Å": "H 171: 0.00 0.00 0.00; O 100: 0.38 0.87 -0.17; O 94: -1.51 0.05 1.18; Ga 37: -0.89 1.81 1.20; Ga 20: -0.85 -1.66 1.53; O 109: 0.11 -2.47 0.15; In 5: 0.02 1.10 -2.25; Ga 29: 1.83 -1.82 -0.37; O 93: 1.24 -1.08 -2.12; In 8: 2.85 0.67 0.00; O 80: 0.38 1.86 2.60; O 110: -1.79 0.17 -2.70; O 148: 2.11 1.69 -1.88; O 72: 0.32 -1.51 2.92; O 128: -0.75 3.22 0.07; In 1: -3.42 -0.46 0.38; O 117: -2.76 -2.01 -1.03; O 82: -3.21 1.75 -0.44; O 162: -2.56 -2.21 1.66; Ga 41: -2.45 -1.50 -2.77", "about_this_form": ["Its H is bonded as at charge +1, and metals nearby trap the two further electrons. Except in Ga-rich films with no In, such forms nearly always lie over their site's form at +1 in HSE06, even with the Fermi level at the conduction edge.", "The film doesn't go back once this defect is undone, so its changes include a lasting rearrangement."], "atoms": [{"line": "O 1s of atom 100", "is": "a hydroxyl's O", "neighbours_(and_how_many_O_each_metal_has)": "Ga at 2.09 Å (5 O), In at 2.13 Å (6 O), In at 2.48 Å (5 O); H at 0.964 Å", "from_the_defect_Å": 0.96, "in_the_perfect_film": "Ga at 1.81 Å (4 O), In at 2.01 Å (5 O), Zn at 2.48 Å (5 O)", "moved_from_there_Å": 2.77, "initial-state_shift_in_r²SCAN_eV": 0.37, "of_which_the_change_from_the_perfect_film_eV": 0.91, "shift_with_the_hole_eV": {"r²SCAN": 0.85, "LAK": 0.95, "HSE06": 0.85}}, {"line": "In 3d of atom 8", "is": "a metal with a share of the trapped electrons", "neighbours": "O at 2.16, 2.24, 2.26, 2.48 and 2.49 Å; nearest metal Ga at 2.72 Å", "from_the_defect_Å": 2.92, "in_the_perfect_film": "O at 2.01, 2.09, 2.13, 2.16 and 2.27 Å; nearest metal Ga at 3.10 Å", "moved_from_there_Å": 0.41, "s_electrons_gained_in_r²SCAN": 0.1, "initial-state_shift_in_r²SCAN_eV": 0.44, "of_which_the_change_from_the_perfect_film_eV": 0.49, "shift_with_the_hole_eV": {"r²SCAN": -0.02, "LAK": 0.01, "HSE06": -0.07}}, {"line": "Ga 2p of atom 29", "is": "a metal with a share of the trapped electrons", "neighbours": "O at 1.92, 1.92 and 1.99 Å; nearest metal In at 2.72 Å", "from_the_defect_Å": 2.61, "in_the_perfect_film": "O at 1.81, 1.87, 1.89 and 1.94 Å; nearest metal Zn at 2.98 Å", "moved_from_there_Å": 0.31, "s_electrons_gained_in_r²SCAN": 0.1, "initial-state_shift_in_r²SCAN_eV": 0.56, "of_which_the_change_from_the_perfect_film_eV": 0.42, "shift_with_the_hole_eV": {"r²SCAN": -0.03, "LAK": -0.03, "HSE06": -0.03}}], "other_atoms_within_4_Å": {"columns": "the atom (and its neighbours), its distance from the defect in Å, its initial-state shift in r²SCAN, and the change in that from the perfect film, in eV", "rows": ["O 94 (InGa2) 1.92 -0.25 -0.53", "Ga 37 (5 O, was 4 O) 2.34 -0.23 -0.23", "Ga 20 (4 O) 2.41 0.00 0.07", "O 109 (Ga2Zn) 2.48 0.27 0.14", "In 5 (6 O, was 5 O) 2.51 0.09 -0.50", "O 93 (InGa2Zn) 2.69 0.32 -0.48", "O 80 (InGa2) 3.22 0.39 -0.18", "O 110 (InGaZn) 3.25 -0.17 -0.30", "O 148 (In2GaZn, was In2Ga) 3.29 0.21 -0.29", "O 72 (InGaZn) 3.30 0.35 0.10", "O 128 (InGaZn) 3.31 -0.72 -0.36", "In 1 (6 O) 3.47 0.13 -0.04", "O 117 (InGa2) 3.56 0.30 -0.01", "O 82 (In2Zn2) 3.68 -0.30 -0.04", "O 162 (InGa2) 3.77 -0.22 -0.06", "Ga 41 (4 O) 4.00 0.17 -0.05"]}, "initial-state_shifts_in_r²SCAN_of_the_cell's_98_O_other_than_a_hydroxyl's": {"mean_change_from_the_perfect_film_of_the_11_within_4_Å_eV": -0.18, "greatest_eV": {"here": 0.98, "at_the_same_sites_in_the_perfect_film": 1.08}, "number_over_+0.8_eV": {"here": 4, "at_the_same_sites_in_the_perfect_film": 3}}, "rough_addition_to_the_shifts_beside_the_defect_if_it_were_alone,_with_no_background_or_free_carriers,_as_a_point_charge_in_the_film's_calculated_static_permittivity_eV": -0.21, "mean_seconds_for_one_hole_on_16_vCPUs,_with_the_last_two_starting_from_r²SCAN's_orbitals": {"the start in PBEsol": 305, "r²SCAN": 614, "LAK": 715, "HSE06": 3048}, "run_times": ["r²SCAN ground state, with core levels and field gradients, in VASP, 2 runs (171 to 172 atoms): 790 to 1,251 s each on 16 vCPUs (AMD EPYC, Intel Xeon).", "single points with a core hole in r²SCAN, then LAK, then HSE06, in VASP, 3 runs (172 atoms): 4,440 to 4,968 s each on 16 vCPUs (AMD EPYC, Intel Xeon).", "LAK ground state, with core levels and field gradients, in VASP (172 atoms): 978 s on 16 vCPUs (AMD EPYC).", "HSE06 ground state, with core levels and field gradients, in VASP (172 atoms): 3,761 s on 16 vCPUs (AMD EPYC)."]}